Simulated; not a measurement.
{"formula": "Ag2HgSiSe3S", "space_group": "Cm", "property": "Seebeck coefficient against doping and temperature", "of": {"carriers": "electrons"}, "method": {"name": "Boltzmann equation at a constant relaxation time, on r²SCAN's bands with spin–orbit coupling and without rVV10", "program": "The DFT code and BoltzTraP2 26.3.1", "known_error": "In our tests on 18 doped crystals with gaps under 1 eV in r²SCAN, it missed 76 measured coefficients by 24 μV/K in the median, and nine in ten by under 100."}, "notes": ["BoltzTraP2 interpolated the bands from 362 k-points that symmetry leaves distinct, and misses further points near the edges by about 1 meV.", "Each mass is that of one parabolic band with as many electrons and the same conductivity or Seebeck coefficient. Those are of the electrons alone, and count the undoped crystal's own among them.", "The values without an axis are for grains of all orientations side by side. In so low a symmetry the axes are the conductivity's principal ones, which are found anew at each doping and temperature.", "While one sign of carrier conducts, the coefficient depends on how the relaxation time changes with energy, and not on its length. The second set of values has scattering in proportion to the density of states, which in doped crystals missed measurements by more, nearly always falling short, and sometimes had the wrong sign.", "Doping only moves the Fermi level in the static crystal's bands, which is crude at 10²¹ per cm³. Phonon drag and polarons are left out, and whether the crystal can be so doped or so heated isn't calculated.", "The remaining notes are on the crystal's structure and ground state.", "r²SCAN+rVV10 puts Cu's and Ag's filled d levels too high, so such a compound's gap is typically 0.6 to 1.1 eV too narrow, and can close."], "caution": "Some of these results are doubtful; see the notes after them.", "structure": {"cell": {"a": 8.233, "b": 8.092, "c": 7.083, "beta": 124.71}, "sites": [["Ag", "4b", 0, 0.2216, 0], ["Hg", "2a", 0.5828, 0, 0.5001], ["Si", "2a", 1.0372, 0, 0.4786], ["Se", "2a", 0.6978, 0, 0.2221], ["Se", "4b", 0.1248, 0.2211, 0.7218], ["S", "2a", 0.1646, 0, 0.2918]], "relaxed_in": "r²SCAN+rVV10", "starting_structure": "a calculated one from the Open Quantum Materials Database"}, "values": {"net_doping_per_cm3": [1e+18, 1e+19, 1e+20, 1e+21], "seebeck_coefficient_microvolt_per_K": {"300 K": [-282, -114, -37, null], "600 K": [-378, -194, -87, null], "900 K": [-335, -262, -138, null]}, "seebeck_coefficient_with_scattering_by_density_of_states_microvolt_per_K": {"300 K": [-228, -71, -1, null], "600 K": [-315, -133, -8, null], "900 K": [-328, -179, -29, null]}, "seebeck_coefficient_by_axis_microvolt_per_K": {"best conducting": {"300 K": [-283, -115, -39, null], "600 K": [-380, -197, -93, null], "900 K": [-337, -268, -147, null]}, "second": {"300 K": [-278, -110, -40, null], "600 K": [-369, -185, -96, null], "900 K": [-327, -267, -149, null]}, "third": {"300 K": [-286, -118, -29, null], "600 K": [-384, -200, -63, null], "900 K": [-340, -244, -99, null]}}, "conductivity_over_relaxation_time_1e18_per_ohm_m_s": {"300 K": [0.14, 1.3, 9.5, null], "600 K": [0.13, 1.2, 9.2, null], "900 K": [0.19, 1.1, 8.7, null]}, "conductivity_over_relaxation_time_by_axis_1e18_per_ohm_m_s": {"best conducting": {"300 K": [0.22, 2.0, 15, null], "600 K": [0.19, 1.9, 14, null], "900 K": [0.29, 1.7, 14, null]}, "second": {"300 K": [0.12, 1.1, 7.4, null], "600 K": [0.1, 0.94, 7.3, null], "900 K": [0.14, 0.83, 7.0, null]}, "third": {"300 K": [0.098, 0.94, 6.3, null], "600 K": [0.091, 0.88, 5.9, null], "900 K": [0.13, 0.78, 5.2, null]}}, "undoped_seebeck_coefficient_microvolt_per_K": {"600 K": -360, "900 K": -261}, "undoped_seebeck_coefficient_with_scattering_by_density_of_states_microvolt_per_K": {"600 K": -550, "900 K": -364}, "undoped_seebeck_coefficient_by_axis_microvolt_per_K": {"best conducting": {"600 K": -347, "900 K": -258}, "second": {"600 K": -326, "900 K": -246}, "third": {"600 K": -429, "900 K": -284}}, "undoped_conductivity_over_relaxation_time_1e18_per_ohm_m_s": {"600 K": 0.0083, "900 K": 0.13}, "undoped_conductivity_over_relaxation_time_by_axis_1e18_per_ohm_m_s": {"best conducting": {"600 K": 0.013, "900 K": 0.2}, "second": {"600 K": 0.0067, "900 K": 0.099}, "third": {"600 K": 0.0056, "900 K": 0.089}}, "undoped_carriers_of_each_sign_per_cm3": {"600 K": 5.3e+16, "900 K": 9.4e+17}, "fermi_level_above_the_conduction_band_bottom_eV": {"300 K": [-0.02, 0.08, 0.31, null], "600 K": [-0.1, 0.04, 0.29, null], "900 K": [-0.17, -0.01, 0.25, null]}, "conductivity_mass_in_electron_masses": {"300 K": [0.2, 0.21, 0.3, null], "600 K": [0.22, 0.23, 0.31, null], "900 K": [0.25, 0.26, 0.32, null]}, "seebeck_mass_in_electron_masses": {"300 K": [0.19, 0.2, 0.27, null], "600 K": [0.2, 0.21, 0.33, null], "900 K": [0.24, 0.25, 0.39, null]}, "highest_power_factor_over_relaxation_time_1e10_W_per_m_K2_s": {"300 K": 5.6, "600 K": 17, "900 K": 30}, "doping_at_that_power_factor_per_cm3": {"300 K": 4e+20, "600 K": 4e+20, "900 K": 5e+20}, "seebeck_coefficient_at_that_power_factor_microvolt_per_K": {"300 K": -45, "600 K": -77, "900 K": -99}, "with_a_coefficient_of_at_least_100_microvolt_per_K": {"highest_power_factor_over_relaxation_time_1e10_W_per_m_K2_s": {"300 K": 1.8, "600 K": 5.6, "900 K": 30}, "doping_at_that_power_factor_per_cm3": {"300 K": 8e+18, "600 K": 5e+19, "900 K": 4e+20}, "seebeck_coefficient_at_that_power_factor_microvolt_per_K": {"300 K": -131, "600 K": -100, "900 K": -100}}, "gap_of_these_bands_eV": 0.64}, "ground_state": {"method": "r²SCAN+rVV10", "program": "dft", "energy_above_hull_meV_per_atom": 42, "magnetic_order": "none"}, "notes_on_the_results": {"notes": ["The undoped crystal's own electrons and holes change the coefficient by 10 μV/K or more up to 10¹⁸ per cm³ at 900 K, and the second set's often at heavier doping and lower temperature too. Those values hang on the gap, and on giving electrons and holes the same relaxation time. r²SCAN usually makes a gap too narrow. HSE06 gives these bands a gap of 1.21 eV.", "The bands have a gap of 0.64 eV, against a gap of 0.66 eV without spin–orbit coupling.", "Within 0.3 eV of their bottom, the conduction bands have minima at Γ (one valley).", "The undoped values hang on the gap, and the coefficient above all on the assumption that electrons and holes have the same relaxation time. At 600 K they hold only for a perfect crystal, since a real one's defects can outnumber so few carriers. At 300 K the gap is too wide for the sums to give them.", "A null Seebeck coefficient at one doping is where the Fermi level would lie over 0.5 eV beyond the gap, which wasn't calculated.", "The highest power factor is sought among the dopings of 10¹⁷ to 10²¹ per cm³ that give the coefficient the carriers' own sign, and leave the Fermi level within 0.5 eV of the gap. At 300, 600 and 900 K it is still rising at one of those limits. At 300, 600 and 900 K its coefficient is under 100 μV/K in size, so the carriers' own conduction of heat would leave a poor thermoelectric.", "The remaining notes are on the crystal's structure and ground state.", "The crystal's relaxation moved far from the starting structure."]}, "run_times": {"this_property": ["r²SCAN single point, 2 runs (8 atoms): 10 s (60 k-points) and 21 s (200 k-points) on 4 vCPUs (AMD EPYC).", "r²SCAN single point with band energies (8 atoms, 128 k-points, bands at 173 k-points): 15 s on 16 vCPUs (AMD EPYC).", "r²SCAN single point with band energies (8 atoms, 128 k-points, bands at 10 k-points): 14 s on 4 vCPUs (AMD EPYC).", "r²SCAN+SOC single point with band energies, 4 runs (8 atoms, 100 k-points): from 24 s (bands at 22 k-points) to 62 s (bands at 186 k-points) on 16 vCPUs (AMD EPYC), summing to 2.8 min.", "BoltzTraP2, band interpolation and Boltzmann transport (8 atoms, 10 bands, 362 irreducible k-points): 23 s on 4 vCPUs (AMD EPYC).", "BoltzTraP2, band interpolation and search for valleys (8 atoms, 10 bands, 362 irreducible k-points): 18 s on 4 vCPUs (AMD EPYC).", "Together these used 55 vCPU-minutes."]}}